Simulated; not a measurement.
{"formula": "Cs2CdZnF6", "space_group": "Fm-3m", "property": "effective masses", "method": {"name": "r²SCAN without spin–orbit coupling or phonons, as the bare bands' conductivity masses, averaged over each edge's carriers at 300 K", "program": "The DFT code and BoltzTraP2 26.3.1", "known_error": "In our tests against HSE06 with spin–orbit coupling, r²SCAN's mean masses were 8% off for the electrons of 12 semiconductors and 13% off for the holes of nine, which were mostly too light."}, "notes": ["The distance to the next band is the least at one k-point, among the states within 0.1 eV of the edge.", "The remaining notes are on the crystal's structure and ground state.", "The gap of a halide in r²SCAN is typically 25 to 35% too narrow, by our tests."], "values": {"electron_mass_mₑ": 0.44, "electron_density_of_states_mass_mₑ": 0.44, "effective_density_of_conduction_states_at_300_K_per_cm3": 7.2e+18, "conduction_bottom_at": "Γ", "distance_to_the_next_conduction_band_eV": 3.77, "hole_mass_mₑ": 1.3, "hole_density_of_states_mass_mₑ": 7.9, "effective_density_of_valence_states_at_300_K_per_cm3": 5.6e+20, "valence_top_at": "Γ", "distance_to_the_next_valence_band_eV": 0.0}, "structure": {"cell": {"a": 8.674}, "sites": [["Cs", "8c", 0.25, 0.25, 0.25], ["Cd", "4a", 0, 0, 0], ["Zn", "4b", 0.5, 0.5, 0.5], ["F", "24e", 0.2613, 0, 0]], "relaxed_in": "r²SCAN", "starting_structure": "a calculated one from the Alexandria database"}, "ground_state": {"method": "r²SCAN", "program": "dft", "energy_above_hull_meV_per_atom": 7, "magnetic_order": "none"}, "notes_on_the_results": {"notes": ["Two bands meet at the valence top, to within 5 meV."]}, "run_times": {"this_property": ["r²SCAN single point with band energies, 4 runs (10 atoms, 4×4×4 k-mesh): from 6 s (bands at 20 k-points) to 18 s (bands at 114 k-points) on 4 vCPUs (Intel Xeon), summing to 40 s.", "r²SCAN single point with band energies, 3 runs (10 atoms, 4×4×4 k-mesh): from 5 s to 12 s (both of those: bands at 320 k-points) on 16 vCPUs, summing to 25 s.", "BoltzTraP2, band interpolation and Boltzmann transport (10 atoms, 3 bands, 336 irreducible k-points): 9 s on 4 vCPUs (AMD EPYC).", "Together these used 9.9 vCPU-minutes."]}}